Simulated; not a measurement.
{"formula": "Ba3AlHO4", "space_group": "Pnma", "property": "electronic permittivity and Born charges", "method": {"name": "HSE06 perturbation theory, with the ions held, on the structure from r²SCAN", "program": "dft", "known_error": "In our tests of HSE06 on 19 crystals without moments, the electronic permittivity was typically 2% from the measured one, and at worst 35% too low, but no tested crystal was molecular or hydrogen-bonded."}, "notes": ["The indices and the reflectance, at normal incidence, hold well below the gap and above the vibrations, and the polarisability is by Clausius and Mossotti's relation. A single permittivity is a mean over directions, and the single index and the reflectance follow from the mean electronic permittivity. The principal indices are listed lowest first, and the birefringence is their spread.", "Tensors have x along a and y in the plane of a and b, and a Born tensor is that of the atom at its site's listed position, with a row for each direction of the field. An element's sites are numbered in the structure's order.", "The structure's stability wasn't tested in HSE06.", "The remaining notes are on the crystal's structure and ground state.", "The gap in r²SCAN is typically 20 to 30% too narrow, by our tests."], "structure": {"cell": {"a": 10.483, "b": 8.173, "c": 7.255}, "sites": [["Ba", "4c", 0.0363, 0.25, 0.0982], ["Ba", "8d", 0.1649, 0.0256, 0.602], ["Al", "4c", 0.396, 0.25, 0.8105], ["O", "4c", 0.2316, 0.25, 0.8703], ["O", "4c", 0.4879, 0.25, 0.0163], ["O", "8d", 0.0725, 0.5659, 0.1944], ["H", "4c", 0.2696, 0.25, 0.3391]], "relaxed_in": "r²SCAN", "starting_structure": "a measured one from the Crystallography Open Database"}, "values": {"electronic_permittivity": 3.55, "refractive_index": 1.88, "principal_refractive_indices": [1.87, 1.885, 1.895], "birefringence": 0.025, "reflectance_below_the_gap": 0.094, "electronic_polarisability_Å3_per_formula_unit": 17.0, "electronic_permittivity_tensor": [[3.55, 0, 0], [0, 3.59, 0], [0, 0, 3.5]], "born_charges_e": [{"site": "Ba1", "mean": 2.61, "tensor": [[2.31, 0, -0.03], [0, 2.74, 0], [-0.06, 0, 2.79]]}, {"site": "Ba2", "mean": 2.57, "tensor": [[2.74, -0.01, 0.16], [0.01, 2.63, 0.26], [0.19, 0.24, 2.35]]}, {"site": "Al", "mean": 2.34, "tensor": [[2.32, 0, 0.06], [0, 2.44, 0], [0.05, 0, 2.25]]}, {"site": "O1", "mean": -2.3, "tensor": [[-2.5, 0, 0.1], [0, -2.12, 0], [0.1, 0, -2.29]]}, {"site": "O2", "mean": -2.29, "tensor": [[-2.3, 0, -0.09], [0, -2.33, 0], [-0.04, 0, -2.25]]}, {"site": "O3", "mean": -2.22, "tensor": [[-2.16, -0.07, 0.02], [-0.05, -2.43, -0.14], [0.05, -0.17, -2.07]]}, {"site": "H", "mean": -1.06, "tensor": [[-1.0, 0, 0.07], [0, -1.12, 0], [0.04, 0, -1.07]]}]}, "ground_state": {"method": "r²SCAN", "program": "dft", "energy_above_hull_meV_per_atom": 0, "magnetic_order": "none"}, "run_times": {"this_property": ["HSE06 single point (36 atoms, 4 k-points): 13 s on 16 vCPUs (AMD EPYC).", "HSE06 DFPT permittivity and Born charges with their ground state (36 atoms, 4 k-points, further k-points of its own for the field's response): 99 s on 16 vCPUs (AMD EPYC).", "Together these used 30 vCPU-minutes."]}}